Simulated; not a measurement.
{"formula": "Lu2MgS4", "space_group": "Fd-3m", "property": "infrared spectrum", "method": {"name": "r²SCAN, from the harmonic vibrations at Γ and the Born charges", "program": "dft", "known_error": "In our tests of r²SCAN on 200 measured infrared and Raman lines of 41 crystals, half of the frequencies were within 1.6% and nine in ten within 7%, soft ones worst, but no intensity was compared with a measurement."}, "notes": ["By symmetry, the optical modes are A1g + Eg + 3T2g, seen in Raman spectra alone; 4T1u, seen in infrared spectra alone; and 2A2u + 2Eu + T1g + 2T2u, seen in neither.", "Only a few kinds of bond are examined in naming a mode's motion, so it may also stretch others.", "The lines are at their harmonic, transverse frequencies. Stability away from Γ wasn't calculated. Intensities are areas, averaged over directions and for a mole of the formula as it's written. A relative one has the largest as 100, and is null where symmetry forbids the line. Only the main shares of the kinetic energy are given.", "The remaining notes are on the crystal's structure and ground state.", "The gap in r²SCAN is typically 20 to 30% too narrow, by our tests."], "caution": "The crystal's structure or ground state is in some doubt; see the notes after the results.", "values": {"infrared_active_lines": 4, "strongest_line_cm-1": 190, "its_intensity_km_per_mol": 1816, "total_intensity_km_per_mol": 3103, "highest_polar_longitudinal_frequency_cm-1": 369, "lines": [{"frequency_cm-1": 53, "symmetry": "T2u", "relative_intensity": null, "raman_active": false, "kinetic_energy": "Lu 88%"}, {"frequency_cm-1": 86, "symmetry": "Eu", "relative_intensity": null, "raman_active": false, "kinetic_energy": "Lu 95%"}, {"frequency_cm-1": 96, "symmetry": "T1u", "relative_intensity": 0, "raman_active": false, "kinetic_energy": "Lu 76%"}, {"frequency_cm-1": 165, "symmetry": "A2u", "relative_intensity": null, "raman_active": false, "kinetic_energy": "Lu 97%"}, {"frequency_cm-1": 189, "symmetry": "T2g", "relative_intensity": null, "raman_active": true, "kinetic_energy": "Mg 56%, S 44%"}, {"frequency_cm-1": 190, "symmetry": "T1u", "relative_intensity": 100, "raman_active": false, "kinetic_energy": "S 79%, Lu 21%"}, {"frequency_cm-1": 209, "symmetry": "T1g", "relative_intensity": null, "raman_active": false, "kinetic_energy": "S 100%"}, {"frequency_cm-1": 210, "symmetry": "T2u", "relative_intensity": null, "raman_active": false, "kinetic_energy": "S 88%"}, {"frequency_cm-1": 215, "symmetry": "Eg", "relative_intensity": null, "raman_active": true, "kinetic_energy": "S 100%"}, {"frequency_cm-1": 226, "symmetry": "T1u", "relative_intensity": 3, "raman_active": false, "kinetic_energy": "Mg 49%, Lu 32%, S 20%"}, {"frequency_cm-1": 250, "symmetry": "Eu", "relative_intensity": null, "raman_active": false, "kinetic_energy": "S 95%"}, {"frequency_cm-1": 271, "symmetry": "T2g", "relative_intensity": null, "raman_active": true, "kinetic_energy": "S 90%"}, {"frequency_cm-1": 309, "symmetry": "T1u", "relative_intensity": 68, "raman_active": false, "kinetic_energy": "S 63%, Mg 36%", "motion": "stretches Mg–S"}, {"frequency_cm-1": 324, "symmetry": "A2u", "relative_intensity": null, "raman_active": false, "kinetic_energy": "S 97%"}, {"frequency_cm-1": 327, "symmetry": "T2g", "relative_intensity": null, "raman_active": true, "kinetic_energy": "S 66%, Mg 34%", "motion": "stretches Mg–S"}, {"frequency_cm-1": 346, "symmetry": "A1g", "relative_intensity": null, "raman_active": true, "kinetic_energy": "S 100%"}]}, "structure": {"origin_choice": 2, "cell": {"a": 10.95}, "sites": [["Lu", "16c", 0, 0, 0], ["Mg", "8b", 0.375, 0.375, 0.375], ["S", "32e", 0.2443, 0.2443, 0.2443]], "relaxed_in": "r²SCAN", "starting_structure": "a measured one from the Crystallography Open Database"}, "ground_state": {"method": "r²SCAN", "program": "dft", "energy_above_hull_meV_per_atom": 0, "magnetic_order": "none"}, "notes_on_the_results": {"notes": ["The Born charges, as means over directions and each element's atoms, are 3.46 for Lu, 2.40 for Mg and −2.33 for S. A line's dipole needn't follow from the mean Born charges, since their principal values run from 2.84 to 4.71 for Lu. A flat surface's strongest phonon polariton, at which the permittivity is −1, lies at 357 cm⁻¹, and most of its motion is that of lines of higher frequency than the one at 190 cm⁻¹.", "The remaining notes are on the crystal's structure and ground state.", "Learned potentials relaxed some other structures of this formula and put them higher, and DFT didn't calculate them, so one may still be lower."]}, "run_times": {"this_property": ["r²SCAN DFPT Γ-point phonons, permittivity and Born charges with their ground state (14 atoms, 4×4×4 k-mesh, further k-points of its own for the field's response): 48 s on 16 vCPUs (AMD EPYC)."]}}